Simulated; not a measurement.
{"series": "Loss of vinyl from Zr(vinyl)Z3 as a radical, in the gas", "what_changes": "the ligand Z, which stays", "about": "These values are gathered from the members' own records, and the series may have further members that aren't given here. A pair of members is compared in the methods that have both. The methods disagree on it if two put it in opposite orders, each by more than any stated margin, and it's otherwise too close to tell if one is within that margin. Signs are counted likewise. A percentage is null where the mean size is within the margin. Agreement between methods doesn't show that they're right.", "quantities": [{"quantity": "the reaction's enthalpy at 298 K, in kJ/mol", "methods_and_checks": ["Single points, in Gaussian bases, on PBE0-D3(BJ) structures, with shared vibrational and spin–orbit terms. CCSD(T) is in a triple-zeta basis, with MP2's correction to quadruple zeta. A member may never have been made. The check that follows covers only the members that are marked as within it. On 30 measured transition metals' bond enthalpies (nearly all to F, Cl or methyl, and none of them to Zr or Hf), ωB97M-V is off by a mean of 18 kJ/mol (4.8%), and passes the marks that were set beforehand."], "members": [{"member": "Zr(vinyl)4 (Z = vinyl, vinyl)", "ωB97M-V": 312.2, "PBE0-D3(BJ)": 297.3, "r²SCAN-D4": 288.7, "ωB97M(2)": 312.1, "CCSD(T)": 311.5}, {"member": "Zr(vinyl)Cl3 (Z = Cl)", "ωB97M-V": 329.5, "PBE0-D3(BJ)": 321.6, "r²SCAN-D4": 313.5, "ωB97M(2)": 332.3, "CCSD(T)": 329.4}, {"member": "Zr(vinyl)(NMe2)3 (Z = NMe2, dimethylamido)", "ωB97M-V": 351.6, "PBE0-D3(BJ)": 334.5, "r²SCAN-D4": 321.3, "ωB97M(2)": 350.9, "CCSD(T)": 346.9}, {"member": "Zr(vinyl)(OMe)3 (Z = OMe, methoxo)", "ωB97M-V": 334.1, "PBE0-D3(BJ)": 321.5, "r²SCAN-D4": 308.0, "ωB97M(2)": 333.1, "CCSD(T)": 332.0}], "agreement": {"margin": 4.0, "all methods": {"on_each_member's_sign": {"agree": 4, "disagree": 0}, "on_each_pair's_order": {"agree": 5, "disagree": 1}}, "PBE0-D3(BJ) against ωB97M-V": {"on_each_member's_sign": {"agree": 4, "disagree": 0}, "on_each_pair's_order": {"agree": 5, "disagree": 0, "too_close_to_tell": 1}, "mean_difference": -13.1, "mean_absolute_difference_as_percent_of_the_mean_size": 4.0, "mean_absolute_difference_in_changes_between_members_as_percent_of_their_mean_size": 24.3}, "r²SCAN-D4 against ωB97M-V": {"on_each_member's_sign": {"agree": 4, "disagree": 0}, "on_each_pair's_order": {"agree": 5, "disagree": 1}, "mean_difference": -24.0, "mean_absolute_difference_as_percent_of_the_mean_size": 7.2, "mean_absolute_difference_in_changes_between_members_as_percent_of_their_mean_size": 37.1}, "ωB97M(2) against ωB97M-V": {"on_each_member's_sign": {"agree": 4, "disagree": 0}, "on_each_pair's_order": {"agree": 5, "disagree": 0, "too_close_to_tell": 1}, "mean_difference": 0.25, "mean_absolute_difference_as_percent_of_the_mean_size": 0.3, "mean_absolute_difference_in_changes_between_members_as_percent_of_their_mean_size": 9.8}, "CCSD(T) against ωB97M-V": {"on_each_member's_sign": {"agree": 4, "disagree": 0}, "on_each_pair's_order": {"agree": 5, "disagree": 0, "too_close_to_tell": 1}, "mean_difference": -1.9, "mean_absolute_difference_as_percent_of_the_mean_size": 0.6, "mean_absolute_difference_in_changes_between_members_as_percent_of_their_mean_size": 12.4}}}, {"quantity": "the length of the bond that breaks, in Å", "methods_and_checks": ["Relaxed in PBE0-D3(BJ), in the DFT code. On 33 measured gas-phase bond lengths, PBE0-D3(BJ) is off by a mean of 0.009 Å (0.5%), and passes the marks that were set beforehand."], "members": [{"member": "Zr(vinyl)4 (Z = vinyl, vinyl)", "PBE0-D3(BJ)": 2.192}, {"member": "Zr(vinyl)Cl3 (Z = Cl)", "PBE0-D3(BJ)": 2.143}, {"member": "Zr(vinyl)(NMe2)3 (Z = NMe2, dimethylamido)", "PBE0-D3(BJ)": 2.258}, {"member": "Zr(vinyl)(OMe)3 (Z = OMe, methoxo)", "PBE0-D3(BJ)": 2.239}]}]}